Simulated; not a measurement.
{"formula": "LaAgSnSe3", "space_group": "Pnma", "property": "relaxed structure and formation energy", "method": {"name": "r²SCAN+rVV10", "program": "dft"}, "notes": ["The values with spin–orbit coupling rest on a further run, with no atom moved. All the others leave it out.", "The hull is built from a list of measured and predicted phases of these elements, in the same method. Most of those were relaxed by a learned potential and then loosely by DFT, which in a few left the potential's cell as it was.", "In our tests the cohesive energies of 22 transition metals missed by 0.4 eV per atom on average, and a compound carries its elements' errors in proportion.", "A label such as Se1 counts that element's sites, in the structure's order.", "Our list of phases has no other structure of this formula, so none was compared.", "r²SCAN+rVV10 puts Cu's and Ag's filled d levels too high, so such a compound's gap is typically 0.6 to 1.1 eV too narrow, and can close."], "structure": {"cell": {"a": 11.85, "b": 4.401, "c": 12.026}, "sites": [["Ag", "4c", 0.2463, 0.25, 0.2079], ["La", "4c", 0.4878, 0.25, 0.8181], ["Sn", "4c", 0.335, 0.25, 0.4859], ["Se", "4c", 0.0386, 0.25, 0.1313], ["Se", "4c", 0.2203, 0.25, 0.8265], ["Se", "4c", 0.4031, 0.25, 0.0603]], "relaxed_in": "r²SCAN+rVV10", "before_relaxation": {"source": "a calculated one from the Open Quantum Materials Database", "space_group": "Pnma", "cell": {"a": 11.824, "b": 4.414, "c": 12.161}, "sites": [["Ag", "4c", 0.2471, 0.25, 0.2091], ["La", "4c", 0.4886, 0.25, 0.8155], ["Sn", "4c", 0.3305, 0.25, 0.4944], ["Se", "4c", 0.0372, 0.25, 0.1309], ["Se", "4c", 0.2211, 0.25, 0.8291], ["Se", "4c", 0.4047, 0.25, 0.0601]]}}, "values": {"formation_energy_eV_per_atom": -1.104, "energy_above_hull_meV_per_atom": 96, "cohesive_energy_eV_per_atom": 4.27, "band_gap_eV": 0.98, "gap_is_direct": false, "least_direct_gap_eV": 0.99, "density_g_per_cm3": 6.38, "volume_Å3_per_atom": 26.13, "magnetic_order": "none", "formation_energy_with_spin_orbit_eV_per_atom": -1.1, "band_gap_with_spin_orbit_eV": 0.94, "least_direct_gap_with_spin_orbit_eV": 0.95, "dimensions_of_bonding": 3, "is_polar": false, "nearest_neighbours_Å": {"Ag–Se": 2.57, "Sn–Se": 2.79, "La–Se": 2.94}, "neighbours": {"Ag": "4 Se (1 at 2.57, 1 at 2.63 and 2 at 2.65 Å) and 3 Sn (1 at 3.50 and 2 at 3.59 Å) [AgSe₄ tetrahedron, angles 105 to 116°]", "La": "7 Se at 2.94 to 3.26 Å", "Sn": "5 Se (1 at 2.79, 2 at 2.99 and 2 at 3.18 Å) and 3 Ag (1 at 3.50 and 2 at 3.59 Å) [2 more Se at 3.69 Å]", "Se1": "1 Ag at 2.63 Å, 3 Sn (1 at 2.79 and 2 at 3.18 Å) and 2 La at 3.16 Å", "Se2": "2 Ag at 2.65 Å (112° apart), 2 Sn at 2.99 Å and 2 La at 3.17 and 3.26 Å", "Se3": "1 Ag at 2.57 Å and 3 La (2 at 2.94 and 1 at 3.08 Å)"}, "shortest_distances_of_other_pairs_Å": {"Ag–La": 3.78}, "lowest_mixture_of_other_formulas": [{"formula": "La3AgSnSe7", "space_group": "P6_3", "share_of_atoms": 0.667, "formation_energy_eV_per_atom": -1.641, "structure_is_from": "the Materials Project"}, {"formula": "SnSe", "space_group": "Pnma", "share_of_atoms": 0.222, "formation_energy_eV_per_atom": -0.478, "structure_is_from": "the Materials Project"}, {"formula": "Ag", "share_of_atoms": 0.111}], "energy_above_that_mixture_meV_per_atom": 96}, "notes_on_the_results": {"notes": ["DFT reaches this structure both by itself and after a learned potential has taken the relaxation's first steps. No distortion of lower symmetry was looked for, except any that an order of spins or orbitals brings, so the crystal may be unstable against one.", "Through its 4 Se, Ag shares edges with 4 La and 1 Sn, and corners with 2 Ag (Ag–Se–Ag 112°), 1 La and 5 Sn. Through its 7 Se, La shares edges with 4 Ag, 4 La and 3 Sn, and corners with 1 Ag, 2 La and 4 Sn. Through its 5 Se, Sn shares edges with 1 Ag, 3 La and 4 Sn, and corners with 5 Ag and 4 La.", "The formation energy is relative to fcc Ag, double hcp La, grey Sn and trigonal Se.", "No moments survive from a start with parallel spins.", "The band gap is indirect, from a point near k = (0, 0, 0.25) to the zone-boundary point k = (0.5, 0, 0.5). At their nearest, the two edges' k-points lie 0.30 Å⁻¹ apart. The least direct gap lies at a point near k = (0, 0, 0.33). Here k is in the reciprocal axes of the conventional cell."], "on_the_method": {"known_error": "On compounds with a large volume per atom in our tests, it missed measured formation enthalpies by 0.06 eV per atom and volumes by 1.7% on average. Its competing phases and elements may have used any of our builds. Put on one zero, their energies agreed within 0.13 meV per atom in nine of ten, but about one magnetic run in fifty ended in another state."}}, "run_times": {"relaxation_and_ground_state": ["The learned potential PET-MAD, first guess at the structure, which DFT may not use (24 atoms): 20 s on 4 vCPUs (Intel Xeon).", "r²SCAN+rVV10 single point, 3 runs (24 atoms): from 21 s (20 k-points, spin-polarised) to 23 s (84 k-points) on 16 vCPUs (Intel Xeon), summing to 67 s.", "r²SCAN+rVV10 single point (24 atoms, 20 k-points): 52 s on 4 vCPUs (Intel Xeon).", "r²SCAN+rVV10 relaxation, 3 runs (24 atoms): from 11 s (20 k-points, 2 steps) to 51 s (20 k-points, 7 steps) on 16 vCPUs (Intel Xeon), summing to 95 s.", "r²SCAN+rVV10 single point with band energies, 2 runs (24 atoms, 40 k-points): 30 s (bands at 20 k-points) and 32 s (bands at 49 k-points) on 16 vCPUs (Intel Xeon).", "r²SCAN+rVV10+SOC single point with band energies (24 atoms, 20 k-points, bands at 14 k-points): 38 s on 16 vCPUs (Intel Xeon).", "Together these used 75 vCPU-minutes."]}}